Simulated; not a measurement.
{"fragment": "CH3NCNCH3", "formula": "C3H6N2", "face": "CoSi₂(111)", "about": "Part of a network of reactions for the thermal atomic layer deposition of CoSi2 on itself. The slab was cut from the crystal at rev-vdW-DF2's lattice (a = 5.349 Å), and is 10.7 Å thick, with its lowest 50% of atoms held and Si outermost. In rev-vdW-DF2 it had the lowest surface energy of 18 endings of 9 low-index faces that aren't polar, each in its smallest cell, at chemical potentials midway between those of the film's equilibria with its two neighbouring solids. In rev-vdW-DF2's tests of this slab with Cl, CO and an adatom, a finer k-mesh than the energies' moved an energy of adsorption by up to 0.02 eV (1.6%), a wider cell (where the site was the same) by 0.01 eV (1.2%), and more held layers by 0.09 eV (7.5%), where the percentages are of those energies' mean size.", "method": "Plane-wave PAW DFT. rev-vdW-DF2 made the structures and vibrations, from starts that learned potentials proposed, and r²SCAN+rVV10, optB88-vdW and RPBE are single points on those structures. optB88-vdW is close kin to rev-vdW-DF2, so their agreement shows little, and RPBE has no dispersion, so it binds large fragments too weakly. A star marks what is adsorbed. Each fragment is alone in its cell on a clean face, where a film that grows is crowded and rough. Energies are electronic, with no zero-point energy unless they say so. The slab is Co36Si72, with its lowest 54 atoms held, in a cell of 1.12 nm² by 27.5 Å, with a dipole correction. Its k-mesh is 2×2 shifted for structures and 3×3 shifted for energies, which are extrapolated from a Gaussian smearing of 0.2 eV. Each energy had a search for lower electronic states. rev-vdW-DF2's also tested for a magnet, and the other methods have spin only where it found one. Free molecules and solids were relaxed in rev-vdW-DF2 too, in cells and meshes of their own, and each method has one cutoff for them and the slab. Atoms count as bonded within 1.22 times the sum of their covalent radii plus 0.1 Å, and hollows of different stacking aren't told apart. Wavenumbers are with the slab held still, so by the reduced mass the stretch of a bond to one of its atoms is too low, by up to about half where that atom is much the lighter.", "search": "The learned potential PET-MAD relaxed 112 starts, which were made by docking it at random sites. It then tried 96 changes to the lowest. Another learned potential relaxed 144 more starts. DFT relaxed 2 of the proposed structures.", "known_errors": ["Against 9 binding energies of H, O and small molecules on Ru, Rh and Ir, derived from measurements, the mean absolute error was 0.33 eV (29% of the mean size) in rev-vdW-DF2, 0.49 (43%) in r²SCAN+rVV10, 0.33 (29%) in optB88-vdW and 0.29 (25%) in RPBE. In rev-vdW-DF2, all of them were too strong. RPBE's error is mostly that of NH₃ and two alkanes, which it binds too weakly or not at all. In rev-vdW-DF2, 7 differences between them of over 0.2 eV (0.61 on average) were 25% off, and 100% had the right sign. So rev-vdW-DF2 missed our pass mark (0.2 eV and 25%, with differences under 50% off and 85% right in sign). Trends between faces are barely tested. No measured case had a halogen, a precursor or a large ligand, or was on Mo or a compound.", "A random 75 early fragments were searched again, about three times as hard and from another seed. In rev-vdW-DF2 that found a state over 0.1 eV lower (3% of a mean formation energy) in 6 of them, by at most 0.8 eV. The larger ones among them had had about 50 to 65 starts on PET-MAD, where later ones have 112."], "adsorption_energy_eV": {"reaction": "CH3NCNCH3(g) → CH3NCNCH3*", "rev-vdW-DF2": -2.44, "r²SCAN+rVV10": -2.82, "optB88-vdW": -2.39, "RPBE": -1.29, "range": "1.53 eV, 68% of their mean size (0.43 eV without RPBE)", "signs": "agree"}, "formation_energy_eV": {"reaction": "3 CH4(g) + 2 NH3(g) → CH3NCNCH3* + 6 H2(g)", "rev-vdW-DF2": 2.88, "r²SCAN+rVV10": 3.18, "optB88-vdW": 2.82, "RPBE": 4.42, "range": "1.60 eV, 48% of their mean size (0.36 eV without RPBE)", "signs": "agree"}, "desorption": {"about": "Whole, by detailed balance with an ideal gas, assuming that every collision sticks with no barrier, on 15 sites a nm². It may react sooner. The adsorbate's atoms vibrate harmonically on a rigid slab, with imaginary modes and those under 50 cm⁻¹ raised to that, which understates the entropy of what is loosely bound.", "°C": [200, 300, 400], "rev-vdW-DF2_zero_point_change_on_adsorbing_eV": 0.07, "free_energy_of_adsorption_at_10_Pa_eV": {"rev-vdW-DF2": [-0.98, -0.68, -0.39], "r²SCAN+rVV10": [-1.35, -1.06, -0.76], "optB88-vdW": [-0.93, -0.63, -0.34], "RPBE": [0.17, 0.47, 0.76]}, "log10_rate_constant_per_s": {"rev-vdW-DF2": [-6.4, -2.0, 1.0], "r²SCAN+rVV10": [-10.4, -5.4, -1.8], "optB88-vdW": [-5.9, -1.6, 1.4], "RPBE": [5.8, 8.1, 9.6], "range": [16.2, 13.5, 11.4], "range_without_RPBE": [4.5, 3.8, 3.2]}}, "in_rev-vdW-DF2": {"bonded": "N to 1 Si (×2); C to 1 Co and 2 Si", "bonds_to_the_slab_Å": {"N5–Si(s)": [1.83], "C6–Co(s)": [1.94], "C6–Si(s)": [2.34, 2.35], "N7–Si(s)": [1.83]}, "own_bonds_Å": {"C1–N5": 1.46, "N5–C6": 1.34, "C6–N7": 1.34, "N7–C8": 1.46}, "bader_charge_e": -1.24, "bader_charges_e": {"C1": 0.33, "N5": -1.4, "C6": 0.77, "N7": -1.4, "C8": 0.33}, "work_function_eV": {"clean": 5.15, "with_it": 4.13}, "d_band_centre_of_the_bonded_atoms_when_clean_eV": -1.26, "largest_move_of_a_slab_atom_Å": 0.1, "wavenumbers_cm-1": "23 76 85 142 194 221 227 250 279 367 479 585 809 874 973 1073 1082 1127 1168 1238 1359 1401 1422 1434 1449 1455 1482 2937 2947 3004 3013 3025 3034", "poses_and_their_eV_above_it_on_the_structures_mesh": [["N to 1 Si (×2); C to 1 Co and 2 Si", 0.0], ["N to 1 Co and 1 Si; C to 1 Co and 1 Si; N to 1 Si", 0.9]], "structure_Å": "C1 0.00 0.00 2.96; H2 0.73 0.82 3.02; H3 -0.69 0.06 3.81; H4 0.54 -0.95 3.03; N5 -0.73 0.01 1.69; C6 -1.59 0.92 1.21; N7 -1.96 2.13 1.70; C8 -1.58 2.76 2.96; H9 -1.89 2.14 3.81; H10 -2.12 3.72 3.02; H11 -0.50 2.97 3.02; Si(s) -0.20 -0.55 0.04; Co(s) -2.11 0.62 -0.63; Si(s) -2.17 2.87 0.04"}, "run_times": ["a search for a fragment's poses with the learned potential PET-MAD (119 atoms): 1,579 s on 16 vCPUs (AMD EPYC).", "relaxations with a learned potential, and not DFT (119 atoms): 36 s on one shared H100.", "rev-vdW-DF2 relaxation of a slab, 3 runs (108 to 119 atoms): 32 to 154 s each on 16 vCPUs (AMD EPYC).", "rev-vdW-DF2 single point on a slab, with a search for lower electronic states, 3 runs (108 to 119 atoms): 19 to 440 s each on 16 vCPUs (AMD EPYC).", "r²SCAN+rVV10 single point on a slab, with a search for lower electronic states, 2 runs (108 to 119 atoms): 115 to 261 s each on 16 vCPUs (AMD EPYC).", "optB88-vdW single point on a slab, with a search for lower electronic states, 2 runs (108 to 119 atoms): 45 to 88 s each on 16 vCPUs (AMD EPYC).", "RPBE single point on a slab, with a search for lower electronic states, 2 runs (108 to 119 atoms): 34 to 64 s each on 16 vCPUs (AMD EPYC).", "rev-vdW-DF2 force constants of an adsorbate by finite differences in the DFT code, 2 runs (119 atoms): 641 to 652 s each on 16 vCPUs (AMD EPYC)."]}